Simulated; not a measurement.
{"formula": "Ni5Pd2Pt2", "space_group": "C2/m", "property": "relaxed structure and formation energy", "method": {"name": "r²SCAN", "program": "dft", "known_error": "On magnetic metals in our tests, it missed measured formation enthalpies by 0.08 eV per atom and volumes by 2% on average. Its competing phases and elements may have used any of our builds. Put on one zero, their energies agreed within 0.13 meV per atom in nine of ten, but about one magnetic run in fifty ended in another state."}, "notes": ["A learned potential took the relaxation's first steps, and DFT finished it. No distortion of lower symmetry was looked for, except any that an order of spins or orbitals brings, so the crystal may be unstable against one.", "The values with spin–orbit coupling rest on a further run, with no atom moved and the spins started along c. All the others leave it out.", "The hull is built from a list of measured and predicted phases of these elements, in the same method. Most of those were relaxed by a learned potential and then loosely by DFT, which in a few left the potential's cell as it was.", "In our tests the cohesive energies of 22 transition metals missed by 0.4 eV per atom on average, and a compound carries its elements' errors in proportion.", "The states at the Fermi level are averaged over about 0.1 eV.", "A label such as Ni1 counts that element's sites, in the structure's order.", "The formation energy is relative to ferromagnetic fcc Ni, fcc Pd (ferromagnetic in r²SCAN, unlike the real metal; the moments lower that metal by about 10 meV per Pd atom) and fcc Pt.", "Our list of phases has no other structure of this formula, so none was compared.", "r²SCAN can give a metal moments that are too large, or that the real one lacks, and can choose the wrong order."], "values": {"formation_energy_eV_per_atom": -0.047, "energy_above_hull_meV_per_atom": 31, "cohesive_energy_eV_per_atom": 4.81, "band_gap_eV": 0.0, "states_at_fermi_level_per_eV_per_atom": 1.09, "unenhanced_sommerfeld_coefficient_mJ_per_K2_per_mol_of_atoms": 2.57, "density_g_per_cm3": 12.97, "volume_Å3_per_atom": 12.75, "magnetic_order": "ferromagnetic", "kind_of_order_is_decided_in_this_method": true, "net_moment_μB_per_formula_unit": 5.65, "formation_energy_with_spin_orbit_eV_per_atom": -0.042, "band_gap_with_spin_orbit_eV": 0.0, "states_at_fermi_level_with_spin_orbit_per_eV_per_atom": 1.1, "dimensions_of_bonding": 3, "is_polar": false, "nearest_neighbours_Å": {"Ni–Pd": 2.51, "Ni–Pt": 2.52, "Ni–Ni": 2.53}, "neighbours": {"Ni1": "6 Ni (2 at 2.53 and 4 at 2.63 Å), 4 Pt at 2.59 Å and 2 Pd at 2.63 Å [cuboctahedron]", "Ni2": "6 Ni (2 at 2.53, 2 at 2.59 and 2 at 2.77 Å), 3 Pt (2 at 2.55 and 1 at 2.66 Å) and 3 Pd (2 at 2.57 and 1 at 2.67 Å) [cuboctahedron]", "Ni3": "3 Pd (1 at 2.51 and 2 at 2.57 Å), 2 Pt at 2.52 and 2.62 Å and 7 Ni at 2.53 to 2.63 Å [cuboctahedron]", "Pd": "7 Ni at 2.51 to 2.67 Å, 4 Pt (2 at 2.72 and 2 at 2.76 Å) and 1 Pd at 2.81 Å [cuboctahedron]", "Pt": "7 Ni at 2.52 to 2.66 Å, 4 Pd (2 at 2.72 and 2 at 2.76 Å) and 1 Pt at 2.85 Å [cuboctahedron]"}, "lowest_mixture_of_other_formulas": [{"formula": "Ni3Pt", "space_group": "Pm-3m", "share_of_atoms": 0.518, "formation_energy_eV_per_atom": -0.09, "structure_is_from": "the Materials Project"}, {"formula": "NiPd3", "space_group": "P4/mmm", "share_of_atoms": 0.296, "formation_energy_eV_per_atom": -0.023, "structure_is_by_analogy": true}, {"formula": "NiPt", "space_group": "P4/mmm", "share_of_atoms": 0.185, "formation_energy_eV_per_atom": -0.132, "structure_is_from": "the Materials Project"}], "energy_above_that_mixture_meV_per_atom": 31}, "structure": {"cell": {"a": 11.029, "b": 3.752, "c": 5.85, "beta": 108.56}, "sites": [["Ni", "2a", 0, 0, 0], ["Ni", "4i", 0.2187, 0, 0.3163], ["Ni", "4i", 0.3332, 0, 0.0049], ["Pd", "4i", 0.1204, 0, 0.6779], ["Pt", "4i", 0.4374, 0, 0.6784]], "relaxed_in": "r²SCAN", "before_relaxation": {"source": "a calculated one from the Alexandria database", "space_group": "C2/m", "cell": {"a": 11.148, "b": 3.786, "c": 5.902, "beta": 108.57}, "sites": [["Ni", "2a", 0, 0, 0], ["Ni", "4i", 0.2194, 0, 0.3193], ["Ni", "4i", 0.3334, 0, 0.0039], ["Pd", "4i", 0.1198, 0, 0.6775], ["Pt", "4i", 0.4382, 0, 0.6788]]}}, "run_times": {"relaxation_and_ground_state": ["The learned potential PET-OMat, first guess at the structure, which DFT may not use (9 atoms): 8 s on 4 vCPUs (AMD EPYC).", "r²SCAN single point, 2 runs (9 atoms): 14 s (432 k-points, light settings) and 18 s (80 k-points, spin-polarised) on 4 vCPUs (AMD EPYC).", "r²SCAN single point, 40 runs (spin-polarised): from 11 s (9 atoms, 432 k-points, light settings) to 86 s (36 atoms, 144 k-points, light settings) on 16 vCPUs (AMD EPYC), summing to 22 min.", "r²SCAN relaxation, 3 runs (spin-polarised): from 23 s (9 atoms, 360 k-points, 5 steps) to 72 s (18 atoms, 210 k-points, 6 steps) on 16 vCPUs (AMD EPYC), summing to 2.1 min.", "r²SCAN single point with band energies (9 atoms, 784 k-points, bands at 488 k-points, spin-polarised): 59 s on 16 vCPUs (AMD EPYC).", "r²SCAN single point with density of states (9 atoms, 240 k-points, 1,920-point k-mesh for the density of states, spin-polarised): 37 s on 16 vCPUs (AMD EPYC).", "r²SCAN+SOC single point with density of states (9 atoms, 240 k-points, 1,920-point k-mesh for the density of states): 1.9 min on 16 vCPUs (AMD EPYC).", "Together these used 7.4 vCPU-hours."]}}